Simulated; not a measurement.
{"formula": "NiTaO4", "space_group": "P2/c", "property": "magnetic ground state among collinear orders", "method": {"name": "r²SCAN+U (U = 2.4 eV on Ni)", "program": "dft", "known_error": "On oxides and halides with a U in our tests, it told rightly whether a magnet has a net moment or is an antiferromagnet in 158 of 184, missed measured ordered moments by 0.3 μB on average, and gave an order to 10 of 11 that really have none. Its competing phases and elements may have used one too. Put on one zero, their energies agreed within 0.13 meV per atom in nine of ten, but about one magnetic run in fifty ended in another state."}, "notes": ["The moments are spins alone, and a site's is that within a sphere whose radius is about 0.4 of its atom's shortest bond.", "A label such as O2 counts that element's sites, in the structure's order.", "The values with spin–orbit coupling rest on a further run, with no atom moved and the spins started along c. All the others leave it out.", "In our tests on oxides, the gap in r²SCAN with a U missed measured ones by 0.5 eV on average, and was about as often too wide as too narrow."], "caution": "Some of these results are doubtful; see the notes after them.", "values": {"magnetic_order": "ferromagnetic", "kind_of_order_is_decided_in_this_method": true, "net_moment_μB_per_formula_unit": 1.0, "magnetisation_T": 0.19, "site_moments_μB": {"Ni": 1.07, "O2": -0.06}, "with_spin_orbit": {"sizes_of_spin_moments_μB": {"Ni": 1.06}, "net_spin_moment_μB_per_formula_unit": 1.0}, "without_it_on_the_same_k_points": {"sizes_of_spin_moments_μB": {"Ni": 1.07}, "net_spin_moment_μB_per_formula_unit": 1.0}, "list_of_orders": [{"order": "parallel spins", "energy_meV_per_magnetic_atom": 0}, {"order": "spins opposed in none of the Ni–Ni pairs at 3.00 Å, all at 4.52 Å and all at 4.59 Å", "energy_meV_per_magnetic_atom": 2.1}, {"order": "spins opposed in none of the Ni–Ni pairs at 3.00 Å, all at 4.52 Å and none at 4.59 Å", "energy_meV_per_magnetic_atom": 11.1}, {"order": "spins opposed in none of the Ni–Ni pairs at 3.00 Å, none at 4.52 Å and all at 4.59 Å", "energy_meV_per_magnetic_atom": 11.9}, {"order": "spins opposed in all of the Ni–Ni pairs at 3.00 Å, all at 4.52 Å and all at 4.59 Å", "energy_meV_per_magnetic_atom": 13.5}]}, "structure": {"cell": {"a": 4.524, "b": 5.446, "c": 5.067, "beta": 93.75}, "sites": [["Ni", "2e", 0, 0.1481, 0.25], ["Ta", "2f", 0.5, 0.6829, 0.25], ["O", "4g", 0.231, 0.1034, 0.909], ["O", "4g", 0.2692, 0.3862, 0.4137]], "relaxed_in": "r²SCAN+U (U = 2.4 eV on Ni)", "starting_structure": "a calculated one from the Open Quantum Materials Database"}, "ground_state": {"method": "r²SCAN+U", "program": "dft", "energy_above_hull_meV_per_atom": 100}, "notes_on_the_results": {"notes": ["By their coarse meshes of k-points, the list's energies can be several meV off.", "Another structure of this formula, one built by analogy with a form of FeTaO₄, in space group I4_1md, lies 10 meV per atom below the crystal.", "This is the lowest state found from 14 collinear starts. The list's distances and energies, per Ni, are from rougher runs with fewer k-points, on the structure relaxed from parallel spins. With the two compared states relaxed and with the full k-points, the best other state lies 2.0 meV per Ni higher. The list leaves out further states, from +12.2 up.", "The electrons with a U may settle in several states, and this is the lowest that a search found in this cell."]}}